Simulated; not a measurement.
{"formula": "MgSiAsP", "space_group": "Cc", "property": "relaxed structure and formation energy", "method": {"name": "r²SCAN", "program": "dft", "known_error": "On compounds other than oxides and halides in our tests, it missed measured formation enthalpies by 0.06 eV per atom and volumes by 1.6% on average. Its competing phases and elements may have used one too. Put on one zero, their energies agreed within 0.13 meV per atom in nine of ten, but about one magnetic run in fifty ended in another state."}, "notes": ["A learned potential took the relaxation's first steps, and DFT finished it. No distortion of lower symmetry was looked for, except any that an order of spins or orbitals brings, so the crystal may be unstable against one.", "The hull is built from a list of measured and predicted phases of these elements, in the same method. Most of those were relaxed by a learned potential and then loosely by DFT, which in a few left the potential's cell as it was.", "The formation energy is relative to hcp Mg, diamond Si, black As (not its usual form) and black P (measured enthalpies usually start from red P or else from white P, which lies higher).", "Our list of phases has no other structure of this formula, so none was compared.", "The gap in r²SCAN is typically 20 to 30% too narrow, by our tests."], "values": {"formation_energy_eV_per_atom": -0.472, "energy_above_hull_meV_per_atom": 2, "cohesive_energy_eV_per_atom": 3.63, "band_gap_eV": 1.53, "gap_is_direct": true, "least_direct_gap_eV": 1.53, "density_g_per_cm3": 2.98, "volume_Å3_per_atom": 22.07, "magnetic_order": "none", "dimensions_of_bonding": 3, "is_polar": true, "nearest_neighbours_Å": {"Si–P": 2.26, "Si–As": 2.35, "Mg–P": 2.54}, "neighbours": {"Mg": "2 P at 2.54 and 2.55 Å and 2 As at 2.61 and 2.62 Å [MgP₂As₂ tetrahedron, angles 101 to 119°]", "Si": "2 P at 2.26 Å and 2 As at 2.35 and 2.36 Å [SiP₂As₂ tetrahedron]", "As": "2 Si at 2.35 and 2.36 Å (115° apart) and 2 Mg at 2.61 and 2.62 Å", "P": "2 Si at 2.26 Å (117° apart) and 2 Mg at 2.54 and 2.55 Å"}, "shortest_distances_of_other_pairs_Å": {"Mg–Si": 3.83, "Si–Si": 3.84, "Mg–Mg": 3.87}, "lowest_mixture_of_other_formulas": [{"formula": "MgSiAs2", "space_group": "I-42d", "share_of_atoms": 0.5, "formation_energy_eV_per_atom": -0.421, "structure_is_from": "the Materials Project"}, {"formula": "MgSiP2", "space_group": "I-42d", "share_of_atoms": 0.5, "formation_energy_eV_per_atom": -0.527, "structure_is_from": "the Materials Project"}], "energy_above_that_mixture_meV_per_atom": 2}, "structure": {"cell": {"a": 8.232, "b": 8.232, "c": 6.594, "beta": 127.78}, "sites": [["Mg", "4a", 0, 0.1317, 0], ["Si", "4a", 0.0118, 0.3802, 0.4996], ["As", "4a", 0.1519, 0.1429, 0.7494], ["P", "4a", 0.1127, 0.3969, 0.2502]], "relaxed_in": "r²SCAN", "before_relaxation": {"source": "a calculated one from the Open Quantum Materials Database", "space_group": "Cc", "cell": {"a": 8.283, "b": 8.289, "c": 6.627, "beta": 127.79}, "sites": [["Mg", "4a", 0, 0.131, 0], ["Si", "4a", 0.0131, 0.3821, 0.4996], ["As", "4a", 0.152, 0.1434, 0.7498], ["P", "4a", 0.1137, 0.3952, 0.2499]]}}, "notes_on_the_results": {"notes": ["Through its 2 As and 2 P, Mg shares corners with 4 Mg (Mg–P/As–Mg 98 to 99°) and 8 Si. Through its 2 As and 2 P, Si shares corners with 8 Mg and 4 Si (Si–P/As–Si 115 to 117°).", "No moments survive from a start with parallel spins.", "The band gap is direct, at Γ."]}, "run_times": {"relaxation_and_ground_state": ["The learned potential PET-MAD, first guess at the structure, which DFT may not use (8 atoms): 10 s on 4 vCPUs (AMD EPYC).", "r²SCAN single point, 2 runs (8 atoms): 16 s (60 k-points, spin-polarised) and 18 s (245 k-points) on 4 vCPUs (AMD EPYC).", "r²SCAN relaxation (8 atoms, 60 k-points, 4 steps): 15 s on 4 vCPUs (AMD EPYC).", "r²SCAN single point with band energies, 2 runs (8 atoms, 60 k-points): 8 s (bands at 5 k-points) and 23 s (bands at 116 k-points) on 4 vCPUs (AMD EPYC).", "Together these used 6.0 vCPU-minutes."]}}